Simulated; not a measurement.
{"formula": "La2Ru", "space_group": "Pnma", "property": "Mössbauer parameters", "of": {"nucleus": "99Ru"}, "method": {"name": "r²SCAN", "program": "dft", "known_error": "In our tests its isomer shifts missed 11 measured ones by 0.06 mm/s on average, of a range of 1.9."}, "notes": ["The parameters are for atoms at rest. Velocities are for the γ ray of 89.4 keV. The coupling is eQVzz, for the excited level's tabulated quadrupole moment Q of +231 mb (Stone, IAEA, INDC(NDS)-0833, 2021).", "The isomer shift is against Ru metal, from the density at the nucleus by a straight line that is fitted to the measured shifts of 11 sites. Four of those are complex ions, which we calculated in salts of our own choice. We haven't compared this nucleus's calculated couplings with measured ones."], "caution": "The crystal's structure or ground state is in some doubt; see the notes after the results.", "values": {"sites": {"Ru": {"isomer_shift_mm_per_s": 0.28, "quadrupole_coupling_mm_per_s": -0.2, "Vzz_1e21_V_per_m2": -2.52, "asymmetry": 0.07, "Vzz_axis": "at 76° to its shortest bond (to La)"}}}, "structure": {"cell": {"a": 13.467, "b": 4.231, "c": 6.746}, "sites": [["La", "4c", 0.0142, 0.25, 0.2373], ["La", "4c", 0.2415, 0.25, 0.9066], ["Ru", "4c", 0.3647, 0.25, 0.593]], "relaxed_in": "r²SCAN", "starting_structure": "a calculated one from the Alexandria database"}, "ground_state": {"method": "r²SCAN", "program": "dft", "energy_above_hull_meV_per_atom": 37, "magnetic_order": "none"}, "notes_on_the_results": {"notes": ["By Löwdin's projections, Ru's d orbitals hold 7.60 electrons, and dxy + dx²−y² − (dxz + dyz)/2 − dz² is −0.02, with z along the axis of Vzz. These counts move charge from anions to cations, so they compare only between sites with like neighbours, and to about 0.03 electron. A positive imbalance makes Vzz more positive, but uneven p orbitals, which aren't counted, often outweigh it.", "The remaining notes are on the crystal's structure and ground state.", "The crystal's relaxation moved far from the starting structure.", "The crystal lies 37 meV per atom above another structure of this formula, one from OQMD in space group Pnma too but with its atoms arranged differently."]}, "run_times": {"this_property": ["r²SCAN single point with electric field gradients, 2 runs (12 atoms): 20 s (240 k-points) and 32 s (504 k-points) on 16 vCPUs (Intel Xeon).", "r²SCAN single point (12 atoms, 240 k-points): 33 s on 16 vCPUs (Intel Xeon).", "Together these used 23 vCPU-minutes."]}}